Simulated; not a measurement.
{"formula": "LaTiO3", "space_group": "R-3c", "property": "magnetic ordering temperature, exchange couplings and magnons", "method": {"name": "r²SCAN+U (U = 1.4 eV on Ti) fit to collinear orders' energies, with a classical Monte Carlo", "program": "The DFT code and UppASD 6.0.2", "known_error": "On oxides and fluorides with a U it was mostly too low, and came within a quarter of the measured ordering temperature for 7 of 9 in our first test but only 1 of 11 in a second, where it gave 0.1 to 2 times the measured one, and it was far too high for a ferromagnetic iodide."}, "notes": ["These values belong to the calculated collinear order, which may well not be the real one, and another order would have others.", "The couplings are from the energies of collinear orders, with the relaxed crystal held. 12 runs were made, in cells of up to 20 atoms. The k-meshes have 36 to 80 points.", "The magnons are from linear spin-wave theory without anisotropy.", "The Curie–Weiss temperature is much rougher than an ordering temperature, and can have the wrong sign where couplings compete.", "A coupling's neighbours are the number of such pairs that an atom of its first site has, on average.", "With the same couplings, quantum spins S would have mean-field and Curie–Weiss temperatures (S + 1)/S times as large as these classical ones.", "With a U the couplings and magnons may still be too strong. Classical spins order too low, which can hide that in the temperature.", "The remaining notes are on the crystal's structure and ground state.", "r²SCAN+U can choose the wrong magnetic order, or give one to a crystal that really has none.", "A U can give moments to a compound with one d electron that really has none, as it does the metal SrVO₃, and VO₂, whose ions really pair."], "values": {"neel_temperature_K": 58, "mean_field_temperature_K": 78, "curie_weiss_temperature_K": -81, "model_keeps_the_order": true, "magnon_bandwidth_meV": 46, "fastest_magnon_speed_km_per_s": 16, "mean_spins_with_what_they_induce_μB": {"Ti": 1.0}, "chief_couplings": [{"pair": "Ti–Ti", "distance_Å": 3.98, "neighbours": 6, "spins": "opposed", "J_meV": -3.32}, {"pair": "Ti–Ti", "distance_Å": 5.49, "neighbours": 6, "spins": "parallel", "J_meV": -0.09}, {"pair": "Ti–Ti", "distance_Å": 5.75, "neighbours": 6, "spins": "parallel", "J_meV": -0.27}, {"pair": "Ti–Ti", "distance_Å": 6.57, "neighbours": 2, "spins": "opposed", "J_meV": -0.3}, {"pair": "Ti–Ti", "distance_Å": 7.95, "neighbours": 6, "spins": "parallel", "J_meV": 0.29}]}, "measured": ["Measured on LaTiO3 (GdFeO3 type, Pnma): Néel temperature 150 K (single crystal, canted, weak ferromagnetism).", "Measured on LaTiO3 (orthorhombic distorted perovskite, Pnma): Néel temperature 146 K (neutron and x-ray diffraction).", "Measured on LaTiO3 (perovskite, Pnma): Néel temperature 140 K (stoichiometric, approximate)."], "structure": {"cell": {"a": 5.749, "c": 13.13}, "sites": [["La", "6a", 0, 0, 0.25], ["Ti", "6b", 0, 0, 0], ["O", "18e", 0.4184, 0, 0.25]], "relaxed_in": "r²SCAN+U (U = 1.4 eV on Ti)", "starting_structure": "a calculated one from the Open Quantum Materials Database"}, "ground_state": {"method": "r²SCAN+U", "program": "dft", "energy_above_hull_meV_per_atom": 11, "magnetic_order": "antiferromagnetic"}, "notes_on_the_results": {"notes": ["They are fitted to E = −Σ J e·e over pairs of unit vectors, so a positive J favours parallel spins. There are 5 couplings, out to 8.0 Å, which take in those of longer bonds. The fit has no separate term for one bond within that reach, at 6.99 Å, so its coupling is either missing or taken in by others. The fit misses the energies by 0.07 meV per spin, where those energies span 21 meV per spin.", "All of one atom's couplings add up to: Ti +20.1 meV. In such a sum each counts as positive where it favours this order. In the model, parallel spins lie 21 meV per spin above this order, with the structure held.", "In the model this order is stable against every small turn, so no spiral, canting or other order lies lower.", "The remaining notes are on the crystal's structure and ground state.", "The crystal lies 11 meV per atom above another structure of this formula, a measured one (COD 1532652) in space group Pnma."]}, "run_times": {"this_property": ["r²SCAN+U single point, 10 runs (spin-polarised): from 10 s (10 atoms, 80 k-points) to 37 s (20 atoms, 48 k-points) on 4 vCPUs (AMD EPYC), summing to 3.3 min.", "r²SCAN+U single point, 2 runs (20 atoms, spin-polarised): 16 s (36 k-points) and 19 s (48 k-points) on 16 vCPUs (AMD EPYC).", "UppASD, classical Heisenberg Monte Carlo temperature scan with the model's ground state and spin waves (2 spins and 26 couplings per cell, supercells of some thousands of spins): 43 s on 16 vCPUs (AMD EPYC).", "Together these used 34 vCPU-minutes."]}}